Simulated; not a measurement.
{"formula": "Y2Ge2O7", "space_group": "Fd-3m", "property": "Seebeck coefficient against doping and temperature", "of": {"carriers": "holes"}, "method": {"name": "Boltzmann equation at a constant relaxation time, on r²SCAN's bands with spin–orbit coupling", "program": "The DFT code and BoltzTraP2 26.3.1", "known_error": "In our only tests with gaps over 1 eV in r²SCAN, on three oxides and TiCoSb, whose gaps reach 2.2 eV, it fell short of all 14 measured coefficients, typically by a third."}, "notes": ["BoltzTraP2 interpolated the bands from 77 k-points that symmetry leaves distinct, and misses further points near the edges by about 2 meV.", "Each mass is that of one parabolic band with as many holes and the same conductivity or Seebeck coefficient.", "While one sign of carrier conducts, the coefficient depends on how the relaxation time changes with energy, and not on its length. The second set of values has scattering in proportion to the density of states, which in doped crystals missed measurements by more, nearly always falling short, and sometimes had the wrong sign.", "Doping only moves the Fermi level in the static crystal's bands, which is crude at 10²¹ per cm³. Phonon drag and polarons are left out, and whether the crystal can be so doped or so heated isn't calculated.", "The remaining notes are on the crystal's structure and ground state.", "The gap in r²SCAN is typically 20 to 30% too narrow, by our tests."], "caution": "Some of these results are doubtful; see the notes after them.", "structure": {"origin_choice": 2, "cell": {"a": 9.915}, "sites": [["Y", "16c", 0, 0, 0], ["Ge", "16d", 0.5, 0.5, 0.5], ["O", "8a", 0.125, 0.125, 0.125], ["O", "48f", 0.4236, 0.125, 0.125]], "relaxed_in": "r²SCAN", "starting_structure": "a calculated one from the Materials Project"}, "values": {"net_doping_per_cm3": [1e+18, 1e+19, 1e+20, 1e+21], "seebeck_coefficient_microvolt_per_K": {"300 K": [771, 573, 375, 182], "600 K": [826, 628, 429, 230], "900 K": [848, 649, 451, 251]}, "seebeck_coefficient_with_scattering_by_density_of_states_microvolt_per_K": {"300 K": [747, 549, 353, 172], "600 K": [824, 626, 428, 232], "900 K": [853, 654, 456, 257]}, "conductivity_over_relaxation_time_1e18_per_ohm_m_s": {"300 K": [0.011, 0.11, 1.1, 11], "600 K": [0.0095, 0.095, 0.95, 9.2], "900 K": [0.0082, 0.082, 0.82, 8.0]}, "fermi_level_below_the_valence_band_top_eV": {"300 K": [-0.18, -0.12, -0.06, 0.01], "600 K": [-0.4, -0.28, -0.16, -0.03], "900 K": [-0.63, -0.45, -0.27, -0.09]}, "conductivity_mass_in_electron_masses": {"300 K": [2.5, 2.5, 2.5, 2.7], "600 K": [3.0, 3.0, 3.0, 3.1], "900 K": [3.4, 3.4, 3.4, 3.5]}, "seebeck_mass_in_electron_masses": {"300 K": [8.6, 8.6, 8.6, 8.2], "600 K": [6.6, 6.6, 6.5, 6.2], "900 K": [5.2, 5.2, 5.2, 4.9]}, "highest_power_factor_over_relaxation_time_1e10_W_per_m_K2_s": {"300 K": 35, "600 K": 49, "900 K": 50}, "doping_at_that_power_factor_per_cm3": {"300 K": 1e+21, "600 K": 1e+21, "900 K": 1e+21}, "seebeck_coefficient_at_that_power_factor_microvolt_per_K": {"300 K": 182, "600 K": 230, "900 K": 251}, "gap_of_these_bands_eV": 4.1}, "ground_state": {"method": "r²SCAN", "program": "dft", "energy_above_hull_meV_per_atom": 0, "magnetic_order": "none"}, "notes_on_the_results": {"notes": ["The bands have a gap of 4.10 eV, against a gap of 4.10 eV without spin–orbit coupling.", "Within 0.3 eV of their top, the valence bands have maxima at a point near k = (0.69, 0.69, 0) (12 valleys), at Γ (one valley, 0.18 eV lower) and at Γ (one valley, shared by 2 bands, 0.20 eV lower). Here k is in the reciprocal axes of the conventional cell. Valleys with a barrier of under 15 meV between them count as one.", "The highest power factor is sought among the dopings of 10¹⁷ to 10²¹ per cm³ that give the coefficient the carriers' own sign, and leave the Fermi level within 0.5 eV of the gap. At 300, 600 and 900 K it is still rising at one of those limits."]}, "run_times": {"this_property": ["r²SCAN+SOC single point with band energies, 2 runs (22 atoms, 4×4×4 k-mesh): 21 s (bands at 16 k-points) and 43 s (bands at 10 k-points) on 4 vCPUs (Intel Xeon).", "r²SCAN+SOC single point with band energies (22 atoms, 4×4×4 k-mesh, bands at 91 k-points): 66 s on 16 vCPUs (AMD EPYC).", "BoltzTraP2, band interpolation and Boltzmann transport (22 atoms, 14 bands, 77 irreducible k-points): 6 s on 4 vCPUs (Intel Xeon).", "BoltzTraP2, band interpolation and search for valleys (22 atoms, 14 bands, 77 irreducible k-points): 2 s on 4 vCPUs (Intel Xeon).", "Together these used 22 vCPU-minutes."]}}